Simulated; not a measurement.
{"formula": "VIBr3", "space_group": "Pmn2_1", "property": "refractive index and optical absorption", "method": {"name": "r²SCAN+U+rVV10 by independent particles, moved to HSE06's gap, without excitons, local fields, phonons or spin–orbit coupling", "program": "dft", "known_error": "We have no test on magnets, and in our tests on 54 other crystals with direct gaps over 1.2 eV, it missed the refractive index measured below the gap by 3% on average."}, "notes": ["HSE06 can hold up moments and open a false gap in a compound that is really a metal, as many with one d electron or a mixed valence are.", "The onsets share the error of HSE06's gap. In our tests on 44 magnetic insulators of 3d metals, HSE06 missed the measured gap, mostly an edge of absorption, by 0.7 eV on average, and was usually too wide.", "Coordinates of k are in the reciprocal axes of the conventional cell.", "The remaining notes are on the crystal's structure and ground state.", "In our tests on five chlorides and bromides, the gap in r²SCAN with a U was up to 1.5 eV too narrow.", "r²SCAN+U+rVV10 can choose the wrong magnetic order, or give one to a crystal that really has none.", "A U can give moments to a compound with one d electron that really has none, as it does the metal SrVO₃, and VO₂, whose ions really pair."], "caution": "Some of these results are doubtful; see the notes after them.", "values": {"refractive_index_at_long_wavelengths": 2.14, "electronic_permittivity": 4.57, "refractive_index_at_589_nm": 2.15, "refractive_index_at_589_nm_by_polarisation": {"along a": 1.89, "along b": 2.45, "along c": 2.08}, "birefringence_at_long_wavelengths": 0.143, "birefringence_at_589_nm": 0.566, "abbe_number": null, "onset_of_direct_absorption_at_1_per_μm_eV": 1.76, "onset_above_band_gap_eV": 0.16, "onset_of_direct_absorption_at_10_per_μm_eV": 1.9, "direct_absorption_at_589_nm_per_μm": 0.44, "efficiency_of_an_ideal_solar_cell_0.5_μm_thick_by_direct_absorption_percent": 21.3}, "structure": {"cell": {"a": 7.955, "b": 6.88, "c": 6.497}, "sites": [["V", "2a", 0, 0.1851, 0], ["I", "2a", 0, 0.8399, 0.1177], ["Br", "2a", 0, 0.2013, 0.6472], ["Br", "4b", 0.2409, 0.3287, 0.1198]], "relaxed_in": "r²SCAN+U+rVV10 (U = 1 eV on V)", "starting_structure": "a calculated one from the Alexandria database"}, "ground_state": {"method": "r²SCAN+U+rVV10", "program": "dft", "energy_above_hull_meV_per_atom": 183, "magnetic_order": "ferromagnetic"}, "notes_on_the_results": {"notes": ["Every transition is moved up by 1.14 eV, which makes the least direct gap 1.65 eV, as in HSE06. The band gap in HSE06 is 1.60 eV, and without phonons nothing is absorbed between the two.", "The transition across r²SCAN+U+rVV10's least direct gap, at the zone-boundary point k = (0, 0.5, 0), is forbidden or nearly so: its Kane energy 2|p|²/m is under 0.01 eV. No transition at that point up to 3.0 eV higher has a mean Kane energy of 1 eV.", "The polarisations' onsets lie close together: their spread, from where one reaches 1 per μm to where all do, is 0.01 eV.", "Up to 9 eV, the mean ε₂, smoothed by 0.1 eV, has 5 peaks, of which the lowest in energy and the most prominent are 1.6 at 1.9 eV, 2.8 at 2.7 eV, 4.0 at 5.5 eV and 3.3 at 6.5 eV.", "Light of 589 nm lies above the direct gap, so the index there is the real part of a complex one, which we haven't tested and which can change fast with the wavelength. The mean index rises by 0.1173 from 656 to 486 nm, for an Abbe number of 9.9, which doesn't count, since the crystal absorbs at or near those wavelengths.", "Sunlight (AM1.5G) offers 25.5 mA/cm² above the band gap of 1.60 eV, of which a film 500 nm thick on a mirror, with no reflection at its front, absorbs 17.9 by direct transitions. With only the radiative loss of a perfect absorber with that gap, a film's efficiency would be 21.3%. That is as uncertain as the absorption near the edge.", "The shift exceeds the gap that it corrects, so the strength of the absorption near the edge is uncertain. Where that absorption is strong, the index is uncertain too, even at long wavelengths. In a magnet one shift for all transitions is crude, and those within an ion's own shell, which colour many such crystals, are missing. If p, d or f levels of I form a band edge, spin–orbit coupling mixes them, which can brighten a weak or forbidden transition, though not one that parity forbids."]}, "run_times": {"this_property": ["HSE06 single point with band energies (10 atoms, 24 k-points, bands at 4 k-points, spin-polarised): 38 s on 16 vCPUs (Intel Xeon).", "r²SCAN+U+rVV10 single point with independent-particle optics (10 atoms, 108 k-points, 123 bands, k·p interpolation between the k-points, spin-polarised): 83 s on 16 vCPUs (Intel Xeon).", "r²SCAN+U+rVV10 single point with independent-particle optics (10 atoms, 108 k-points, 1 k-point for the optics, 28 empty bands, spin-polarised): 78 s on 16 vCPUs (Intel Xeon).", "Together these used 53 vCPU-minutes."]}}